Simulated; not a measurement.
{"formula": "Ag2Ga3", "space_group": "C2/c", "property": "optical response and colour of a metal", "method": {"name": "r²SCAN", "program": "dft", "known_error": "In our tests on 21 metals, its reflectance near 633 nm missed the measured one by 4 percentage points in the median, but by 19 to 28 in copper, TiN and AuAl₂, and in an earlier test by 38 in VN."}, "notes": ["The spectrum is that of independent particles, without local fields or spin–orbit coupling. The free electrons' damping isn't calculated, but taken as 0.1 eV. The transitions between bands are smeared by 0.1 eV, and their lifetimes, which would smooth peaks and dips, are left out.", "A reflectance is a flat surface's at normal incidence, and the colour is that of its mirror reflection in daylight. They and ε are means over polarisations. The film is free-standing and has that mean ε, and the sunlight is AM1.5G. The sphere is far smaller than the wavelength, and a value for a range is a mean over photon energy.", "r²SCAN puts the filled d bands of Ag too high, so any transitions from them begin too low, in a true metal by some tenths of an eV.", "The lowest plasmon is taken as the first energy at which ε₁ rises through zero with an ε₂ under 2, or under 5 if that zero is sharp. The strongest peak of energy loss can lie far higher. Over 8 eV ε₁ often grazes zero, so the plasmon can be many eV wide, and another zero could have counted. Its energy hasn't been tested against measurement."], "structure": {"cell": {"a": 12.377, "b": 4.665, "c": 7.987, "beta": 127.03}, "sites": [["Ag", "8f", 0.0601, 0.2381, 0.1354], ["Ga", "4e", 0, 0.7157, 0.25], ["Ga", "8f", 0.2236, 0.0006, 0.0531]], "relaxed_in": "r²SCAN", "starting_structure": "a calculated one from the Alexandria database"}, "values": {"unscreened_plasma_energy_of_free_electrons_eV": 5.59, "least_unscreened_plasma_energy_over_polarisations_eV": 5.25, "polarisation_of_plasmon_and_onset": "in the direction in which the crystal conducts best", "lowest_plasmon_eV": 11.67, "interband_onset_eV": null, "reflectance_percent": {"450 nm": 74, "550 nm": 74, "633 nm": 76, "650 nm": 76}, "permittivity_at_633_nm": {"ε1": -24, "ε2": 27}, "interband_ε2": {"0.5 eV": 109, "0.75 eV": 84, "1 eV": 59, "1.25 eV": 53, "1.5 eV": 44, "2 eV": 25, "3 eV": 10, "5 eV": 3.5}, "plasmonic_quality_−ε1/ε2_at_633_nm": 0.87, "colour_CIELAB": {"L*": 89, "a*": 1, "b*": 1, "C*": 2}, "sunlight_absorbed_by_an_opaque_piece_percent": 24, "daylight_through_a_10_nm_film_percent": 16, "width_of_hyperbolic_range_eV": 0.0, "absorption_of_a_small_sphere_in_water_um2_per_um3": {"400 to 700 nm": 10, "700 to 1350 nm": 2.6}, "mean_interband_ε2_from_800_to_2500_nm": 67}, "ground_state": {"method": "r²SCAN", "program": "dft", "energy_above_hull_meV_per_atom": 89, "magnetic_order": "none"}, "notes_on_the_results": {"notes": ["The free electrons' plasma energy is 5.59 eV (6.1 along a, 5.4 perpendicular to the ab plane and 5.2 along b). The plasmon is given for light polarised in the direction in which the crystal conducts best. With the transitions between bands, the lowest plasmon lies at 11.67 eV, where that polarisation's ε₁ rises through zero and ε₂, with the free electrons' part, is 0.98.", "For light polarised in the direction in which the crystal conducts best, the ε₂ of the transitions between bands is already over 1 at 0.3 eV, the lowest energy that is looked at, so no onset is given. A clear window, in which it stays under 1 just above the plasmon, is looked for only where the plasmon lies under 5 eV.", "At 633 nm, depending on the polarisation, the reflectance runs from 73 to 81%, a contrast of 8 points.", "The absorption of a small sphere of it in water has no strong, clear peak between 0.5 and 5 eV, but rises to 154 μm² per μm³ by 5 eV. The sphere's plasmon needs ε₁ near −3.5 and a small ε₂."]}, "run_times": {"this_property": ["r²SCAN single point with independent-particle optics (10 atoms, 360 k-points, 132 bands, k·p interpolation between the k-points): 89 s on 16 vCPUs (Intel Xeon)."]}}